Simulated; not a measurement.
{"formula": "Ta5Nb4Fe", "space_group": "P4/mmm", "property": "magnetic moments under pressure", "method": {"name": "r²SCAN, from cells of slightly less and more volume with the shape and atoms relaxed, at 0 K", "program": "dft", "known_error": "In our tests of r²SCAN on three strongly magnetic metals, the net moment's fall with pressure was within 12% of the measured one in two of them, but three times too small in YFe₂, and in 29 crystals whose d ln m/d ln V was 1 or more, another meta-GGA found no magnetic order in half, and typically differed by a factor of two in the rest."}, "notes": ["The values leave out spin–orbit coupling.", "The remaining notes are on the crystal's structure and ground state.", "r²SCAN puts the magnetic metals Cr, Fe and Co too low in energy beside many of their compounds, so one that has been made can seem unstable, most of all where that element is among its competing phases.", "r²SCAN can give a metal moments that are too large, or that the real one lacks, and can choose the wrong order."], "caution": "The crystal's structure or ground state is in some doubt; see the notes after the results.", "values": {"log_moment_slope_with_log_volume": 2.61, "hydrostatic_bulk_modulus_GPa": 187}, "structure": {"cell": {"a": 3.256, "c": 16.347}, "sites": [["Ta", "1a", 0, 0, 0], ["Ta", "2g", 0, 0, 0.2067], ["Ta", "2g", 0, 0, 0.4095], ["Nb", "2h", 0.5, 0.5, 0.1026], ["Nb", "2h", 0.5, 0.5, 0.3071], ["Fe", "1d", 0.5, 0.5, 0.5]], "relaxed_in": "r²SCAN", "starting_structure": "a calculated one from the Alexandria database"}, "ground_state": {"method": "r²SCAN", "program": "dft", "energy_above_hull_meV_per_atom": 38, "magnetic_order": "antiferromagnetic", "kind_of_order_is_decided_in_this_method": false}, "notes_on_the_results": {"notes": ["With 2% less and more volume (steps of 0.02 in ln V), and the shape and atoms relaxed, in the same magnetic order, the pressure changes by +3.87 and −3.60 GPa, which is a bulk modulus of 187 GPa. Each 1% of volume changes a by 0.34% and c by 0.32%.", "The integral of the spin density's size, which is 0.32 μB per atom, changes by −5.15% when squeezed and by +5.29% when stretched, so d ln m/d ln V is 2.61.", "The remaining notes are on the crystal's structure and ground state.", "The magnetic order is undecided, since the lowest states are too close to rank with confidence."]}, "run_times": {"this_property": ["r²SCAN relaxation in a fixed cell, 5 runs (20 atoms, 242 k-points, spin-polarised): from 66 s (2 steps) to 99 s (3 steps) on 16 vCPUs (AMD EPYC), summing to 6.9 min."]}}